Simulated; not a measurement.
{"material": "amorphous SiO₂/largely crystalline HfO₂ with an oxide layer of 75% Lu and 25% Be", "family": "dipole layers between amorphous silica and largely crystalline hafnia", "design": {"dopant": "Lu", "codopant": "Be", "share": 25}, "added_cations_1e14_per_cm2": {"Be": 1.81, "Lu": 5.44}, "method": "Learned potentials made this structure. NEP89 quenched the two films, and PET-MAD relaxed them, and then, with every mass set to 25 u, melted the middle of the stack at 5000 K, held it at 3200 K for 4.5 ps, cooled it to 1400 K in 9 ps and then to 100 K, and relaxed it. r²SCAN at 500 eV (PAW, Γ point, dipole correction) then relaxed it for up to 12 steps, towards 0.12 eV/Å. Atoms tagged 0 stayed where the potentials put them, and those tagged 2 moved as one body. The undoped stacks' and crystalline oxides' values were calculated beforehand in the DFT code, with the same PAW files. A threshold shift is the vacuum step of a blank, which is the same stack with a layer of HfO₂, less this stack's.", "check_against_measurements": "This method missed its check: for six elements, differences between mean shifts were 0.32 V off, where 0.25 was allowed and predicting no change gives 0.44. That supports a large change's direction, and not its size. The other quantities are unchecked. No measured shift was compared for Be. No measured shift was compared for Lu.", "limits": "There is no silicon channel, gate metal or fixed charge, and the layer was put at the interface by hand. The potentials have no explicit long-range electrostatics. PET-MAD's energies favour large dipoles more than r²SCAN's do, so it probably exaggerates differences between layers. The slab's free faces can set its gap. The melt's height is fixed by an assumed volume for each oxide, which the added thickness mostly repeats.", "note": "This is one small glass. Its step scatters from glass to glass by 0.6 to 1.2 V, depending on the layer, so only the mean of many is a prediction. A state's shares are as the DFT code divides it among the atoms, and another division would give other shares.", "zero_of_the_shifts": "The blank only adds HfO₂ to HfO₂, which should shift nothing, yet its vacuum step lies 0.26 ± 0.05 V from that of the stack with no layer, for an unknown cause. So the zero of these shifts is unsure by about that much, and those from the blank were mostly more negative than the measured ones. This layer's mean shift is negative from the blank and positive from the stack with no layer, so the calculation doesn't show which way it moves a threshold.", "threshold_shift_of_all_cells_V": {"mean": -0.246, "standard_error": 0.077, "cells": 128, "mean_from_the_stack_with_no_layer": 0.019}, "r2SCAN": {"vacuum_step_hafnia_less_silica_eV": -1.46, "slab_gap_eV": 4.538, "highest_filled_state_shares": {"Si": 0.0, "O": 0.93, "Hf": 0.04, "Be": 0.0, "Lu": 0.03}, "lowest_empty_state_shares": {"Si": 0.0, "O": 0.39, "Hf": 0.6, "Be": 0.0, "Lu": 0.0}, "threshold_shift_V": 0.064, "largest_force_left_eV_per_angstrom": 0.112, "dopants": {"Be": {"effective_coordination_number": 3.39, "oxygen_bond_angstrom": 1.6, "share_of_its_oxygens_on_Si": 0.14, "share_of_its_oxygens_on_Hf": 0.86}, "Lu": {"effective_coordination_number": 4.78, "oxygen_bond_angstrom": 2.18, "share_of_its_oxygens_on_Si": 0.32, "share_of_its_oxygens_on_Hf": 0.68}}, "Si_O_Si_bridges": 44, "oxygens_on_one_Si": 8, "O_O_bonds": 0}, "structure_from_the_learned_potentials": {"cell_angstrom": [10.5, 10.5, 28.0], "elements": "Si O O Si O O O O O O O O O O Si O O O O Si O Si O Si O O O Si O O Si O Si Si O O O O O Si O O Si Si Si Si Si O O O O O O Si Si O O O Si Si Si Si O O O O O O Si Si O O O O Hf O O Hf Hf O O Hf O O O O O Hf Hf O O Hf Hf O O Hf O O O O O Hf O O O Hf Hf Hf O O Hf O O O Hf O O O O O O O O Hf O Hf Hf Hf Hf O O O O O O O O Hf Hf Hf Hf O O O Be Lu O Be Lu Lu O O O O Lu O O Lu Lu O O O O", "tags": "1001111100110100100000001010110110011001000101000001100100111100111110012212212222211111122211212111212122211212122211221122112121112212122211111111111111111111111", "positions_angstrom": [[5.326, 5.07, 9.616], [6.033, 1.217, 6.067], [3.886, 8.082, 8.383], [3.336, 3.149, 10.998], [10.39, 3.853, 13.524], [0.889, 6.434, 11.754], [10.138, 10.318, 9.749], [6.611, 4.237, 10.184], [4.447, 2.524, 7.794], [1.002, 2.716, 5.03], [1.961, 3.482, 11.856], [8.385, 2.974, 11.798], [8.086, 0.843, 7.753], [1.442, 8.107, 9.462], [3.244, 1.565, 8.323], [6.092, 9.52, 7.599], [0.156, 5.402, 9.323], [9.304, 9.105, 7.802], [6.905, 5.936, 5.796], [1.547, 9.244, 5.634], [5.449, 5.414, 8.046], [9.769, 4.477, 8.263], [0.288, 3.91, 7.163], [2.596, 6.413, 5.757], [6.383, 0.456, 12.251], [10.462, 9.365, 5.355], [7.644, 9.877, 10.074], [6.982, 0.121, 6.769], [8.865, 5.391, 11.135], [3.928, 4.381, 10.069], [2.14, 1.703, 5.645], [4.618, 9.597, 15.326], [4.864, 7.148, 11.691], [4.805, 9.402, 8.57], [7.857, 9.764, 5.701], [9.641, 7.751, 10.382], [5.107, 6.222, 13.007], [8.753, 5.523, 7.573], [1.642, 5.239, 5.159], [1.504, 3.402, 13.439], [5.622, 3.816, 5.894], [9.032, 7.354, 5.738], [8.516, 5.862, 6.009], [8.858, 3.3, 13.322], [4.952, 2.414, 6.243], [0.287, 8.917, 10.287], [9.152, 8.893, 6.167], [4.192, 6.049, 5.738], [2.104, 0.169, 5.093], [2.278, 7.878, 5.052], [9.487, 4.816, 5.148], [2.972, 1.988, 9.88], [1.028, 9.081, 11.714], [5.515, 5.344, 6.41], [2.284, 7.912, 8.134], [5.126, 9.701, 10.111], [2.138, 6.531, 7.312], [2.01, 1.713, 7.281], [8.731, 10.216, 8.879], [1.774, 7.733, 12.311], [10.186, 6.228, 10.652], [8.167, 4.021, 10.573], [3.814, 0.082, 8.161], [1.738, 9.137, 7.238], [8.934, 3.472, 9.229], [8.646, 1.96, 14.253], [5.364, 6.535, 10.311], [4.428, 2.946, 12.175], [6.369, 9.821, 11.141], [0.465, 4.179, 5.573], [3.65, 2.209, 5.296], [9.551, 1.544, 17.632], [7.387, 10.036, 22.903], [2.139, 3.025, 22.921], [7.792, 8.267, 18.92], [2.14, 10.029, 22.908], [4.583, 6.522, 22.97], [2.661, 8.143, 18.929], [6.012, 3.025, 21.429], [9.827, 3.029, 22.967], [7.387, 3.032, 22.897], [0.767, 10.03, 21.437], [9.828, 6.532, 22.96], [7.278, 9.435, 14.407], [1.158, 10.027, 19.389], [8.853, 10.101, 19.164], [4.054, 1.188, 17.224], [5.176, 2.847, 17.303], [7.748, 4.765, 18.87], [2.139, 6.532, 22.919], [4.583, 3.02, 22.964], [0.769, 3.031, 21.446], [2.412, 4.654, 18.739], [1.549, 5.108, 16.944], [10.152, 4.78, 21.151], [5.195, 10.029, 17.523], [2.175, 8.277, 20.957], [6.306, 10.046, 19.291], [3.643, 9.998, 19.018], [1.412, 0.872, 17.117], [7.424, 8.279, 20.952], [8.494, 8.638, 15.731], [10.15, 8.281, 21.145], [1.146, 6.493, 19.315], [2.178, 4.782, 20.964], [8.682, 8.28, 22.534], [3.431, 1.272, 22.542], [7.743, 1.312, 18.847], [6.299, 6.601, 19.069], [7.425, 4.787, 20.948], [2.567, 1.21, 18.749], [4.582, 10.022, 22.967], [7.817, 4.399, 13.93], [9.828, 10.03, 22.96], [8.678, 1.28, 22.531], [7.422, 1.28, 20.945], [2.54, 4.372, 14.337], [1.459, 8.369, 17.31], [10.151, 1.283, 21.147], [4.896, 1.273, 21.146], [6.632, 1.189, 17.118], [0.976, 3.008, 19.169], [4.901, 4.776, 21.154], [3.431, 8.272, 22.543], [6.27, 2.962, 19.146], [4.998, 6.27, 17.298], [8.679, 4.78, 22.534], [10.444, 10.059, 17.834], [6.013, 10.026, 21.434], [3.576, 2.997, 18.879], [6.512, 4.683, 17.178], [9.22, 6.788, 15.454], [2.175, 1.284, 20.957], [4.899, 8.274, 21.152], [8.824, 6.448, 19.082], [7.389, 6.531, 22.913], [9.892, 10.056, 15.726], [0.77, 6.53, 21.442], [6.018, 6.526, 21.44], [3.434, 4.773, 22.547], [7.897, 5.304, 15.667], [3.634, 6.265, 18.869], [5.525, 2.79, 15.144], [3.956, 4.49, 16.873], [2.735, 5.154, 15.85], [4.643, 4.192, 13.79], [9.076, 4.665, 17.165], [10.074, 2.684, 18.604], [0.007, 1.559, 15.51], [10.418, 6.414, 17.536], [1.485, 1.959, 14.13], [3.666, 6.547, 15.626], [5.956, 8.397, 12.029], [3.321, 7.642, 11.712], [2.764, 8.47, 15.616], [9.395, 8.314, 17.582], [1.827, 7.904, 13.886], [5.643, 8.09, 14.277], [6.614, 1.037, 14.262], [8.796, 3.079, 19.339], [6.975, 8.838, 17.116], [6.471, 6.727, 15.655], [4.246, 8.203, 17.492]]}, "structure_after_r2SCAN": {"cell_angstrom": [10.5, 10.5, 28.0], "elements": "Si O O Si O O O O O O O O O O Si O O O O Si O Si O Si O O O Si O O Si O Si Si O O O O O Si O O Si Si Si Si Si O O O O O O Si Si O O O Si Si Si Si O O O O O O Si Si O O O O Hf O O Hf Hf O O Hf O O O O O Hf Hf O O Hf Hf O O Hf O O O O O Hf O O O Hf Hf Hf O O Hf O O O Hf O O O O O O O O Hf O Hf Hf Hf Hf O O O O O O O O Hf Hf Hf Hf O O O Be Lu O Be Lu Lu O O O O Lu O O Lu Lu O O O O", "tags": "1001111100110100100000001010110110011001000101000001100100111100111110012212212222211111122211212111212122211212122211221122112121112212122211111111111111111111111", "positions_angstrom": [[5.38, 5.006, 9.594], [6.033, 1.217, 6.067], [3.886, 8.082, 8.383], [3.377, 3.118, 10.941], [10.492, 3.569, 13.468], [0.894, 6.338, 11.738], [10.122, 10.272, 9.786], [6.642, 4.134, 10.168], [4.447, 2.524, 7.794], [1.002, 2.716, 5.03], [1.986, 3.46, 11.737], [8.53, 2.745, 11.626], [8.086, 0.843, 7.753], [1.413, 8.081, 9.448], [3.244, 1.565, 8.323], [6.092, 9.52, 7.599], [0.155, 5.378, 9.32], [9.304, 9.105, 7.802], [6.905, 5.936, 5.796], [1.547, 9.244, 5.634], [5.449, 5.414, 8.046], [9.769, 4.477, 8.263], [0.288, 3.91, 7.163], [2.596, 6.413, 5.757], [6.46, 0.323, 12.252], [10.462, 9.365, 5.355], [7.644, 9.805, 10.03], [6.982, 0.121, 6.769], [8.882, 5.266, 11.144], [3.967, 4.35, 10.026], [2.14, 1.703, 5.645], [5.013, 9.352, 15.133], [4.888, 7.051, 11.601], [4.805, 9.402, 8.57], [7.857, 9.764, 5.701], [9.625, 7.683, 10.418], [5.187, 6.071, 12.86], [8.753, 5.523, 7.573], [1.642, 5.239, 5.159], [1.646, 3.236, 13.317], [5.622, 3.816, 5.894], [9.032, 7.354, 5.738], [8.516, 5.862, 6.009], [8.993, 2.948, 13.169], [4.952, 2.414, 6.243], [0.264, 8.86, 10.305], [9.152, 8.893, 6.167], [4.192, 6.049, 5.738], [2.104, 0.169, 5.093], [2.278, 7.878, 5.052], [9.487, 4.816, 5.148], [2.971, 1.95, 9.866], [1.041, 8.981, 11.725], [5.515, 5.344, 6.41], [2.284, 7.912, 8.134], [5.12, 9.695, 10.112], [2.138, 6.531, 7.312], [2.01, 1.713, 7.281], [8.735, 10.205, 8.874], [1.823, 7.616, 12.235], [10.172, 6.157, 10.662], [8.208, 3.902, 10.529], [3.814, 0.082, 8.161], [1.738, 9.137, 7.238], [8.946, 3.419, 9.157], [8.852, 1.589, 14.07], [5.454, 6.483, 10.236], [4.469, 2.867, 12.094], [6.391, 9.737, 11.106], [0.465, 4.179, 5.573], [3.65, 2.209, 5.296], [9.9, 1.166, 17.356], [7.754, 9.636, 22.64], [2.506, 2.625, 22.658], [8.137, 7.88, 18.646], [2.506, 9.629, 22.646], [4.949, 6.122, 22.707], [3.02, 7.758, 18.688], [6.378, 2.625, 21.166], [10.193, 2.629, 22.704], [7.753, 2.632, 22.634], [1.133, 9.63, 21.174], [10.195, 6.132, 22.698], [7.657, 9.046, 14.142], [1.51, 9.652, 19.123], [9.209, 9.721, 18.89], [4.405, 0.814, 17.022], [5.484, 2.503, 17.082], [8.114, 4.356, 18.624], [2.505, 6.132, 22.656], [4.949, 2.62, 22.702], [1.135, 2.631, 21.183], [2.742, 4.286, 18.508], [1.87, 4.75, 16.742], [10.518, 4.38, 20.888], [5.546, 9.659, 17.314], [2.542, 7.877, 20.694], [6.682, 9.658, 19.036], [3.989, 9.617, 18.785], [1.776, 0.456, 16.82], [7.79, 7.879, 20.689], [8.877, 8.252, 15.448], [10.516, 7.881, 20.882], [1.487, 6.106, 19.069], [2.545, 4.382, 20.701], [9.048, 7.88, 22.271], [3.798, 0.872, 22.279], [8.104, 0.926, 18.585], [6.644, 6.237, 18.808], [7.792, 4.387, 20.685], [2.904, 0.832, 18.483], [4.948, 9.622, 22.704], [7.902, 4.011, 13.76], [10.195, 9.63, 22.697], [9.045, 0.88, 22.268], [7.788, 0.88, 20.682], [2.707, 4.173, 14.19], [1.8, 7.981, 17.09], [10.517, 0.883, 20.884], [5.262, 0.873, 20.882], [6.98, 0.802, 16.835], [1.324, 2.599, 18.894], [5.267, 4.376, 20.891], [3.797, 7.872, 22.28], [6.632, 2.553, 18.901], [5.334, 5.905, 17.07], [9.045, 4.38, 22.271], [10.798, 9.672, 17.571], [6.379, 9.626, 21.172], [3.918, 2.642, 18.62], [6.845, 4.296, 16.972], [9.524, 6.384, 15.198], [2.542, 0.885, 20.694], [5.265, 7.874, 20.889], [9.164, 6.056, 18.816], [7.755, 6.131, 22.65], [10.276, 9.649, 15.451], [1.136, 6.13, 21.179], [6.384, 6.126, 21.176], [3.8, 4.373, 22.284], [8.21, 4.914, 15.46], [3.982, 5.884, 18.638], [5.743, 2.452, 14.984], [4.289, 4.158, 16.596], [3.004, 4.884, 15.649], [4.87, 4.0, 13.736], [9.425, 4.24, 16.918], [10.417, 2.322, 18.315], [0.273, 1.174, 15.236], [10.746, 6.032, 17.278], [1.729, 1.748, 13.894], [3.94, 6.256, 15.422], [5.975, 8.295, 11.944], [3.34, 7.512, 11.579], [3.089, 8.226, 15.428], [9.739, 7.936, 17.316], [1.968, 7.733, 13.809], [5.986, 7.768, 14.134], [6.784, 0.646, 14.294], [9.163, 2.679, 19.1], [7.324, 8.455, 16.829], [6.76, 6.295, 15.43], [4.609, 7.841, 17.259]]}, "run_times": ["melt and quench of 2 cells with the learned potential PET-MAD, 64 runs (163 atoms): 2,660 to 5,688 s each on 4 vCPUs (AMD EPYC, Intel Xeon).", "r²SCAN relaxation, 128 runs (163 atoms): 134 to 571 s each on 16 vCPUs (AMD EPYC, Intel Xeon).", "HSE06 single point, 4 runs (163 atoms): 427 to 854 s each on 16 vCPUs (AMD EPYC, Intel Xeon)."]}